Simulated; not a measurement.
{"formula": "Pb3MnBr6Cl2", "space_group": "C2/m", "property": "Bader charges", "method": {"name": "r²SCAN+U+rVV10 (U = 1.7 eV on Mn), with Bader's analysis of the density", "program": "our DFT code", "known_error": "In our tests on over 100 crystals, our DFT code's and VASP's mean charges of an element differed by 0.01 e in the median, and by about 0.3 e at most, in perchlorates, where our DFT code's match a calculation with all the electrons."}, "notes": ["A Bader charge is not an oxidation state: in a salt it's usually smaller, and in an alloy it also counts how the atoms share the space.", "Our own script averages the atoms' charges, and gives any maximum of the density on a bond between two like atoms of a non-metal or metalloid to those atoms.", "The values leave out spin–orbit coupling.", "The remaining notes are on the crystal's structure and ground state.", "In our tests on five chlorides and bromides, the gap in r²SCAN with a U was up to 1.5 eV too narrow.", "With spin–orbit coupling a gap in r²SCAN+U+rVV10 is usually too narrow, so it needn't be nearer the real one than the gap without.", "r²SCAN+U+rVV10 can choose the wrong magnetic order, or give one to a crystal that really has none."], "structure": {"cell": {"a": 14.633, "b": 8.382, "c": 6.364, "beta": 92.36}, "sites": [["Pb", "2a", 0, 0, 0], ["Pb", "4f", 0.25, 0.25, 0.5], ["Mn", "2d", 0, 0.5, 0.5], ["Br", "4i", 0.3556, 0, 0.7498], ["Br", "8j", 0.0793, 0.2686, 0.7456], ["Cl", "4i", 0.173, 0, 0.2338]], "relaxed_in": "r²SCAN+U+rVV10 (U = 1.7 eV on Mn)", "starting_structure": "a calculated one from the Alexandria database"}, "values": {"mean_charges_e": {"Pb": 1.26, "Mn": 1.36, "Br": -0.63, "Cl": -0.68}, "mean_basin_volumes_Å3": {"Pb": 25.1, "Mn": 12.5, "Br": 38.1, "Cl": 34.6}}, "ground_state": {"method": "r²SCAN+U+rVV10", "program": "our DFT code", "energy_above_hull_meV_per_atom": 69, "magnetic_order": "antiferromagnetic"}, "run_times": {"this_property": ["Our DFT code, r²SCAN+U+rVV10 single point with Bader charges (24 atoms, 72 k-points, spin-polarised): 75 s on 16 vCPUs (Intel Xeon)."]}}